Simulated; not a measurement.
{"formula": "Ti4TaCo5", "space_group": "P4/mmm", "property": "magnetic moments under pressure", "method": {"name": "r²SCAN, from cells of slightly less and more volume with the shape and atoms relaxed, at 0 K", "program": "dft", "known_error": "In our tests of r²SCAN on three strongly magnetic metals, the net moment's fall with pressure was within 12% of the measured one in two of them, but three times too small in YFe₂, and in 29 crystals whose d ln m/d ln V was 1 or more, another meta-GGA found no magnetic order in half, and typically differed by a factor of two in the rest."}, "notes": ["The values leave out spin–orbit coupling.", "The remaining notes are on the crystal's structure and ground state.", "r²SCAN puts the magnetic metals Cr, Fe and Co too low in energy beside many of their compounds, so one that has been made can seem unstable, most of all where that element is among its competing phases.", "r²SCAN can give a metal moments that are too large, or that the real one lacks, and can choose the wrong order."], "structure": {"cell": {"a": 3.005, "c": 15.039}, "sites": [["Ti", "2g", 0, 0, 0.2033], ["Ti", "2g", 0, 0, 0.401], ["Ta", "1a", 0, 0, 0], ["Co", "1d", 0.5, 0.5, 0.5], ["Co", "2h", 0.5, 0.5, 0.1052], ["Co", "2h", 0.5, 0.5, 0.3022]], "relaxed_in": "r²SCAN", "starting_structure": "a calculated one from the Alexandria database"}, "values": {"log_moment_slope_with_log_volume": 1.74, "hydrostatic_bulk_modulus_GPa": 170}, "ground_state": {"method": "r²SCAN", "program": "dft", "energy_above_hull_meV_per_atom": 4, "magnetic_order": "ferromagnetic"}, "notes_on_the_results": {"notes": ["With 2% less and more volume (steps of 0.02 in ln V), and the shape and atoms relaxed, in the same magnetic order, the pressure changes by +3.55 and −3.26 GPa, which is a bulk modulus of 170 GPa. Each 1% of volume changes a by 0.33% and c by 0.33%.", "The integral of the spin density's size, which is 0.97 μB per atom, changes by −3.50% when squeezed and by +3.45% when stretched, so d ln m/d ln V is 1.74. The net moment changes by −0.007 and +0.009 μB per formula unit."]}, "run_times": {"this_property": ["r²SCAN relaxation in a fixed cell, 5 runs (10 atoms, 676 k-points, spin-polarised): from 15 s (1 step) to 29 s (3 steps) on 16 vCPUs (AMD EPYC), summing to 1.7 min."]}}